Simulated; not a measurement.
{"formula": "Ca2AsH", "space_group": "P4/nmm", "property": "Bader charges", "method": {"name": "r²SCAN, with Bader's analysis of the density", "program": "our DFT code", "known_error": "In our tests on over 100 crystals, our DFT code's and VASP's mean charges of an element differed by 0.01 e in the median, and by about 0.3 e at most, in perchlorates, where our DFT code's match a calculation with all the electrons."}, "notes": ["Sites are numbered by element in the order of the structure's list, and are given only where an element's atoms differ by 0.05 e or more.", "A Bader charge is not an oxidation state: in a salt it's usually smaller, and in an alloy it also counts how the atoms share the space.", "Our own script averages the atoms' charges, and gives any maximum of the density on a bond between two like atoms of a non-metal or metalloid to those atoms.", "The remaining notes are on the crystal's structure and ground state.", "The gap in r²SCAN is typically 20 to 30% too narrow, by our tests."], "structure": {"origin_choice": 2, "cell": {"a": 4.401, "c": 8.214}, "sites": [["Ca", "2a", 0.75, 0.25, 0], ["Ca", "2c", 0.25, 0.25, 0.359], ["As", "2c", 0.25, 0.25, 0.7239], ["H", "2c", 0.25, 0.25, 0.0885]], "relaxed_in": "r²SCAN", "starting_structure": "a calculated one from the Alexandria database"}, "values": {"mean_charges_e": {"Ca": 1.41, "As": -2.04, "H": -0.77}, "charges_of_unlike_sites_e": {"Ca1": 1.37, "Ca2": 1.44}, "mean_basin_volumes_Å3": {"Ca": 14.1, "As": 42.0, "H": 9.3}}, "ground_state": {"method": "r²SCAN", "program": "our DFT code", "energy_above_hull_meV_per_atom": 21, "magnetic_order": "none"}, "notes_on_the_results": {"notes": ["The remaining notes are on the crystal's structure and ground state.", "The crystal lies 21 meV per atom above another structure of this formula, one built by analogy with a form of Ti₂AsH, in space group Cmcm."]}, "run_times": {"this_property": ["Our DFT code, r²SCAN single point with Bader charges (8 atoms, 216 k-points): 10 s on 4 vCPUs (Intel Xeon)."]}}